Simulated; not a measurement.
{"formula": "Y3Ga5O12", "space_group": "Ia-3d", "property": "the elastic constants, and the bulk, shear and Young's moduli", "method": {"name": "small strains, starting from the crystal as relaxed in rev-vdW-DF2", "program": "VASP 6.6.1", "run_in": "rev-vdW-DF2", "as_run": ["VASP strained the relaxed crystal, in rev-vdW-DF2."], "in_general": "The cell is strained slightly along each independent direction, its atoms are relaxed, and the elastic constants are read from the stresses, in the ground state's own method and magnetic order. The moduli are Hill's means for a dense polycrystal at 0 K. They say how a perfect crystal gives at first, and nothing of when it yields or breaks. Our DFT code, VASP or ABINIT gives the forces and stresses, and our own scripts fit the constants to them. Outside our DFT code they also relax the atoms, and they correct VASP's stress for its cutoff."}, "notes": ["VASP strained the relaxed crystal, in rev-vdW-DF2."], "values": {"bulk_modulus_in_GPa": 163, "shear_modulus_in_GPa": 83, "Young's_modulus_in_GPa": 213}, "structure": {"cell": {"a": 12.346}, "sites": [["Y", "24c", 0.125, 0, 0.25], ["Ga", "16a", 0, 0, 0], ["Ga", "24d", 0.375, 0, 0.25], ["O", "96h", 0.027, 0.0564, 0.6503]], "relaxed_in": "rev-vdW-DF2", "starting_structure": "a measured one from the Crystallography Open Database"}, "notes_on_the_results": {"notes": ["Elastic constants in GPa (atoms relaxed under strains of about 1%): C₁₁ = 266, C₁₂ = 111, C₄₄ = 87.1.", "A polycrystal, by Hill's mean: bulk modulus 163 GPa, shear modulus 83.0 GPa, Young's modulus 213 GPa, Poisson's ratio 0.28."]}, "run_times": {"this_calculation": ["The learned potential PET-OMat, finite-difference Hessian to precondition DFT's relaxation, 2 runs (80 atoms): 18 to 19 s each on 4 vCPUs (Intel Xeon).", "VASP, rev-vdW-DF2 relaxation in a fixed cell for the elastic constants, 2 runs (80 atoms, 3×3×3 k-mesh, 8 steps): 93 min to 2.2 h each on 32 vCPUs (Intel Xeon).", "Together these used 121 vCPU-hours."]}}